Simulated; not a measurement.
{"formula": "Cu2FeIrO4", "space_group": "P-3m1", "property": "band gap and magnetic moments under pressure", "method": {"name": "r²SCAN+U (U = 2.5 eV on Fe), from cells of slightly less and more volume with the shape and atoms relaxed, at 0 K", "program": "dft", "known_error": "In our tests of r²SCAN on nine mostly stiff crystals without moments, the gap's dE/d ln V was on average 1.0 eV from the measured one and its dE/dP 7 meV per GPa, though a soft crystal's error per GPa can be many times that, and those tests say nothing of a magnet's slopes."}, "notes": ["The slopes leave out spin–orbit coupling, which can change them.", "The remaining notes are on the crystal's structure and ground state.", "r²SCAN binds monovalent Cu in oxides too weakly against divalent Cu and the metal, by about 0.1 eV for each Cu atom in our test against measurement. So it makes Cu₂O unstable against CuO and Cu, though the real one is stable.", "In our tests on oxides, the gap in r²SCAN with a U missed measured ones by 0.5 eV on average, and was about as often too wide as too narrow.", "With spin–orbit coupling a gap in r²SCAN+U is usually too narrow, so it needn't be nearer the real one than the gap without.", "r²SCAN+U can choose the wrong magnetic order, or give one to a crystal that really has none."], "caution": "Some of these results are doubtful; see the notes after them.", "structure": {"cell": {"a": 3.12, "c": 11.278}, "sites": [["Cu", "2d", "1/3", "2/3", 0.2493], ["Fe", "1a", 0, 0, 0], ["Ir", "1b", 0, 0, 0.5], ["O", "2d", "1/3", "2/3", 0.0878], ["O", "2d", "1/3", "2/3", 0.4124]], "relaxed_in": "r²SCAN+U (U = 2.5 eV on Fe)", "starting_structure": "a calculated one from the Open Quantum Materials Database"}, "values": {"gap_slope_with_pressure_meV_per_GPa": 0.1, "gap_slope_with_log_volume_eV": -0.02, "least_direct_gap_slope_with_log_volume_eV": -0.78, "log_moment_slope_with_log_volume": 0.08, "hydrostatic_bulk_modulus_GPa": 163}, "ground_state": {"method": "r²SCAN+U", "program": "dft", "energy_above_hull_meV_per_atom": 114, "band_gap_eV": 0.75, "band_gap_with_spin_orbit_eV": 0.61, "magnetic_order": "antiferromagnetic"}, "notes_on_the_results": {"notes": ["With 2% less and more volume (steps of 0.02 in ln V), and the shape and atoms relaxed, in the same magnetic order, the pressure changes by +3.37 and −3.14 GPa, which is a bulk modulus of 163 GPa. Each 1% of volume changes a by 0.47% and c by 0.05%.", "The r²SCAN+U gap changes by +1 meV when squeezed and by 0 meV when stretched, so dE/d ln V is −0.02 eV and dE/dP is 0.1 meV per GPa.", "The least direct gap changes by +17 meV when squeezed and by −14 meV when stretched, so its dE/d ln V is −0.78 eV and its dE/dP is 4.8 meV per GPa.", "The integral of the spin density's size, which is 0.57 μB per atom, changes by −0.17% when squeezed and by +0.16% when stretched, so d ln m/d ln V is 0.08.", "A slope of under 1 eV in the volume is within the method's error, so even its sign is unsure.", "The remaining notes are on the crystal's structure and ground state.", "In its magnetic order, a distortion shifts atoms by up to 0.01 Å, which is averaged out in the structure that is given.", "The ground state's band edges weren't searched for again with spin–orbit coupling, so its gap with that may be too wide."]}, "run_times": {"this_property": ["r²SCAN+U relaxation in a fixed cell, 7 runs (32 atoms, 96 k-points, spin-polarised): from 47 s (1 step) to 2.1 min (4 steps) on 16 vCPUs (AMD EPYC), summing to 10 min.", "r²SCAN+U single point with band energies, 3 runs (32 atoms, 96 k-points, spin-polarised): from 51 s (bands at 30 k-points) to 56 s (bands at 32 k-points) on 16 vCPUs (AMD EPYC), summing to 2.7 min.", "Together these used 3.5 vCPU-hours."]}}